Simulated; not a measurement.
{"formula": "C2H3AgN3O4Re", "space_group": "P-1", "property": "magnetic ground state among collinear orders", "method": {"name": "r²SCAN+rVV10", "program": "dft", "known_error": "On insulators without a U in our tests, it told rightly whether a magnet has a net moment or is an antiferromagnet in 124 of 135, missed measured ordered moments by 0.4 μB on average, and gave an order to 9 of 22 that really have none. Its competing phases and elements may have used any of our builds. Put on one zero, their energies agreed within 0.13 meV per atom in nine of ten, but about one magnetic run in fifty ended in another state."}, "notes": ["The values leave out spin–orbit coupling.", "r²SCAN+rVV10 puts Cu's and Ag's filled d levels too high, so such a compound's gap is typically 0.6 to 1.1 eV too narrow, and can close."], "structure": {"cell": {"a": 6.206, "b": 7.517, "c": 14.206, "alpha": 89.05, "beta": 81.73, "gamma": 89.19}, "sites": [["Ag", "2i", 0.2144, 0.1992, 0.2274], ["Ag", "2i", 0.2186, 0.6969, 0.2447], ["Re", "2i", 0.2576, 0.4838, 0.8095], ["Re", "2i", 0.3123, 1, 0.6676], ["C", "2i", 0.209, 0.2683, 0.4456], ["C", "2i", 0.2381, 0.7865, 0.0273], ["C", "2i", 0.2494, 0.0728, 0.0183], ["C", "2i", 0.2547, 0.5525, 0.448], ["O", "2i", 0.0163, 0.5678, 0.8711], ["O", "2i", 0.1061, 0.1514, 0.6531], ["O", "2i", 0.2523, 0.8783, 0.7736], ["O", "2i", 0.2694, 0.5164, 0.6881], ["O", "2i", 0.2672, 0.2572, 0.8324], ["O", "2i", 0.3314, 0.858, 0.5732], ["O", "2i", 0.4399, 0.8948, 0.3388], ["O", "2i", 0.4772, 0.5774, 0.8528], ["N", "2i", 0.2039, 0.3306, 0.3591], ["N", "2i", 0.2321, 0.8452, 0.1141], ["N", "2i", 0.2321, 0.5111, 0.3607], ["N", "2i", 0.239, 0.0273, 0.1084], ["N", "2i", 0.2407, 0.4039, 0.503], ["N", "2i", 0.2494, 0.9255, 0.9654], ["H", "2i", 0.1933, 0.1303, 0.467], ["H", "2i", 0.2333, 0.6486, 0.0086], ["H", "2i", 0.2557, 0.919, 0.8922], ["H", "2i", 0.2433, 0.4013, 0.5751], ["H", "2i", 0.2562, 0.2065, 0.9898], ["H", "2i", 0.2797, 0.6841, 0.4734]], "relaxed_in": "r²SCAN+rVV10", "starting_structure": "a measured one from the Crystallography Open Database"}, "values": {"magnetic_order": "none", "kind_of_order_is_decided_in_this_method": true, "net_moment_μB_per_formula_unit": 0.0}, "ground_state": {"method": "r²SCAN+rVV10", "program": "dft", "energy_above_hull_meV_per_atom": 184}, "notes_on_the_results": {"notes": ["No moments survive from a start with parallel spins."]}}